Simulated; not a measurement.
{"formula": "CeCr2Al20", "space_group": "Fd-3m", "property": "magnetocrystalline anisotropy and orbital moments", "method": {"name": "r²SCAN with spin–orbit coupling, by second variation with a local stand-in for r²SCAN's exchange–correlation kernel in the spins' response", "program": "dft", "known_error": "We haven't tested its orbital moments against measurements."}, "notes": ["Orbital moments are means over a site's atoms, within atomic spheres, in second variation, and positive where parallel to the atom's spin.", "The finest k-mesh has 64 points, with 387 empty bands and a smearing of 0.1 eV.", "An element's sites are numbered as they come in the structure.", "The remaining notes are on the crystal's structure and ground state.", "r²SCAN leaves the 4f electron of trivalent Ce at the Fermi level, which can make an insulator a metal. A partly filled 4f shell has several states in r²SCAN, and a calculation can end in one that is up to 0.1 eV per atom above the lowest.", "r²SCAN can give a metal moments that are too large, or that the real one lacks, and can choose the wrong order."], "structure": {"origin_choice": 2, "cell": {"a": 14.375}, "sites": [["Ce", "8a", 0.125, 0.125, 0.125], ["Cr", "16d", 0.5, 0.5, 0.5], ["Al", "16c", 0, 0, 0], ["Al", "48f", 0.4894, 0.125, 0.125], ["Al", "96g", 0.0584, 0.0584, 0.3263]], "relaxed_in": "r²SCAN", "starting_structure": "a measured one from the Crystallography Open Database"}, "values": {"anisotropy_constant_MJ_per_m3": null, "spin_magnetisation_T": 0.09, "orbital_moments_μB": {"spins along a": {"Ce": -0.125, "Cr": -0.006}}}, "ground_state": {"method": "r²SCAN", "program": "dft", "energy_above_hull_meV_per_atom": 0, "magnetic_order": "ferromagnetic"}, "notes_on_the_results": {"notes": ["Spin–orbit coupling is added to the collinear state by second variation. In r²SCAN the spin moments within atomic spheres are Ce −0.32, Cr 1.79, Al2 −0.03 μB.", "The crystal and its order are cubic, so to second order in the coupling no direction is favoured. The fourth-order constant that is left isn't calculated. In a metal it is usually some hundredths of a MJ/m³, but can be much more where an atom has a large orbital moment."]}, "run_times": {"this_property": ["r²SCAN single point with force-theorem magnetic anisotropy (46 atoms, 4×4×4 k-mesh, spin-polarised): 1.9 min on 16 vCPUs (AMD EPYC)."]}}